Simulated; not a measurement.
{"material": "amorphous Ge₂₉Sb₂₀Te₅₁", "family": "infrared chalcogenide glasses", "design": {"base": "Te", "second": "Ge", "second_percent": 29, "third": "Sb", "third_percent": 20, "fourth": null, "fourth_percent": 0}, "nominal_atomic_percent": {"Ge": 29.0, "Sb": 20.0, "Te": 51.0}, "method": "One cell of this glass, which learned potentials quenched from the melt and DFT then relaxed. One cell's values scatter about the glass's. The melts were cooled under a load, which was chosen to bring six trial glasses near their measured densities. So fast a quench leaves more disorder than a real glass has, and the composition may really crystallise or unmix. The cells were relaxed in r²SCAN+rVV10 at one k-point, without spin, first by VASP and then more tightly by our DFT code, which moved this cell's atoms by up to 0.75 Å. The density, the neighbours, the spectrum and HSE06's levels are our DFT code's, of the cells as it left them. The moduli, the formation energy and any dielectric constant are VASP's, of the cells as VASP had left them. A cell counts as relaxed if no force is over 0.15 eV/Å. A learned potential proposes how the ions follow a strain or a field, and directions in which it slides are pinned. That can leave one cell's modulus a fifth too high. The moduli are Voigt's averages, an upper bound. Neighbours are counted within 0.4 Å of the sum of their covalent radii but not across four-membered rings, and their means are over the atoms. The mean bond length averages each kind of bond's median. The formation energy is from the elements' crystals and molecules, whose runs had their own cutoff and k-meshes, with no correction. The electrons' responses are plain r²SCAN's. The spectrum is our DFT code's, of independent electrons on a 2×2×2 mesh, with the empty bands raised by HSE06's shift. Tauc's line is fitted where α is 100,000 to 400,000 per cm. The index is at 1550 nm, from that spectrum alone. The index leaves out the defects' absorption, below the Tauc gap or under 0.25 eV in r²SCAN. A nearly gapless cell's index can be a fifth from the others'. In plain r²SCAN this cell's gap is 0.54 eV at Γ, but 0.39 eV on the spectrum's mesh, so a gap at Γ overstates its band gap.", "check_against_measurements": {"summary": "Against measurements on chalcogenide films and glasses, this method's mean error, and its root-mean-square error in a change, were: density 3% low and 4% (32 cases, and 1 with no value); Young's modulus 14% low and 20% (32 cases); index 7% high and 11% (18 cases); dielectric constant κ 4% high and 24% (8 cases, and 2 with no value); Tauc gap 22% low and 29% (27 cases). Over amorphous materials of all sorts, they were 1% high and 2% for 50 bond lengths, and 1% high and 13% for 53 coordination numbers. Between like materials the Tauc gap did no better than predicting no change. There were too few cases to judge dielectric constant κ. No formation energy or thermal conductivity was compared. The check didn't have our DFT code's relaxation, spectra and levels, so the errors with those are untested.", "properties": {"density": {"bar": "met", "least_change_taken_as_resolved": "10%"}, "Young's modulus": {"bar": "missed, with an error in a change of 20%, against a bar of 13% and 44% for predicting no change", "least_change_taken_as_resolved": "22%"}, "refractive index": {"bar": "missed, with an error in a change of 11%, against a bar of 3.5% and 22% for predicting no change", "least_change_taken_as_resolved": "13%"}, "mean bond length": {"bar": "missed, with an error in a change of 2.7% among films, against a bar of 2% and 22% for predicting no change", "least_change_taken_as_resolved": "4%"}, "mean coordination number": {"bar": "missed, with an error in a change of 13% (15% among films), against a bar of 10% and 69% for predicting no change", "least_change_taken_as_resolved": "17%"}}, "failed": {"Tauc gap, between like materials": "an error in a change of 29%, against a bar of 9% and 24% for predicting no change"}}, "atoms_in_the_cell": {"Ge": 29, "Sb": 20, "Te": 51}, "density_g_per_cm3": 5.565, "youngs_modulus_gpa": null, "mean_coordination": 2.86, "mean_bond_length_angstrom": 2.748, "formation_energy_ev_per_atom": 0.052, "refractive_index": 4.533, "tauc_gap_ev": 0.659, "bulk_modulus_gpa": null, "shear_modulus_gpa": null, "hse06_gap_between_levels_at_gamma_ev": 0.79, "failures": ["It gave no response to a field. As VASP had left it, its gap in r²SCAN is under 0.25 eV, which is too narrow for a finite field."], "structure_from_the_learned_potential": {"cubic_cell_side_angstrom": 14.594, "positions_angstrom": {"Ge": [[3.19, 14.036, 8.369], [6.897, 0.398, 4.624], [6.326, 14.191, 2.418], [9.294, 13.949, 11.453], [5.792, 2.553, 5.17], [10.959, 9.77, 1.421], [1.89, 8.376, 0.645], [10.969, 10.954, 3.602], [1.505, 5.55, 10.226], [2.806, 10.755, 10.643], [0.192, 4.695, 3.804], [5.113, 11.189, 11.591], [0.959, 13.662, 5.588], [0.469, 1.445, 2.401], [9.234, 4.684, 6.062], [3.347, 3.258, 5.555], [11.632, 14.361, 8.826], [11.967, 2.222, 5.604], [0.694, 12.548, 2.919], [5.86, 5.1, 7.866], [11.283, 0.904, 14.069], [4.49, 7.955, 9.704], [10.227, 12.942, 4.938], [12.575, 8.999, 12.851], [6.8, 5.14, 0.274], [7.993, 6.316, 7.489], [13.978, 11.886, 8.446], [5.067, 0.316, 13.443], [1.346, 1.449, 13.978]], "Sb": [[14.042, 8.741, 10.526], [5.516, 3.17, 1.571], [13.466, 1.133, 10.95], [13.541, 8.077, 4.425], [11.03, 2.861, 1.35], [12.021, 7.398, 2.082], [4.83, 7.154, 3.415], [9.01, 6.251, 1.397], [10.556, 4.912, 13.877], [8.88, 12.098, 7.044], [3.699, 11.346, 8.166], [9.5, 3.221, 8.387], [6.958, 10.339, 4.761], [8.431, 9.812, 9.802], [4.973, 6.575, 13.486], [4.102, 11.539, 1.44], [12.346, 6.234, 7.954], [0.374, 5.845, 6.69], [3.664, 1.415, 10.179], [8.691, 8.893, 0.222]], "Te": [[9.055, 0.068, 8.248], [4.188, 9.697, 4.519], [12.347, 3.067, 8.204], [6.883, 8.683, 7.62], [7.581, 7.705, 3.858], [12.377, 13.672, 6.258], [9.421, 0.646, 4.059], [12.386, 11.112, 14.349], [3.727, 14.335, 2.01], [13.539, 10.895, 4.181], [3.483, 0.004, 5.809], [13.604, 14.37, 13.488], [2.569, 14.278, 12.201], [0.424, 3.204, 12.169], [4.87, 5.359, 10.254], [6.913, 12.276, 10.002], [13.767, 3.578, 1.268], [6.266, 0.879, 11.09], [1.44, 11.165, 0.463], [13.163, 14.024, 2.288], [7.447, 1.179, 0.594], [5.852, 12.296, 13.808], [6.422, 8.867, 11.66], [0.009, 2.214, 5.062], [8.093, 3.923, 12.947], [2.629, 8.405, 11.77], [13.25, 5.873, 10.623], [9.629, 13.511, 14.27], [11.442, 4.953, 4.753], [6.177, 2.522, 7.774], [2.507, 5.464, 14.249], [0.597, 14.452, 8.254], [7.434, 11.787, 2.313], [10.103, 8.195, 12.465], [4.901, 8.624, 0.81], [6.299, 13.074, 6.288], [1.639, 7.694, 8.413], [9.301, 5.829, 9.656], [1.321, 11.013, 6.67], [1.274, 3.709, 8.273], [4.129, 5.892, 6.107], [10.801, 1.909, 11.637], [2.643, 3.875, 3.032], [7.687, 3.994, 4.073], [3.91, 2.991, 13.831], [0.375, 11.648, 11.051], [1.558, 7.751, 3.254], [12.217, 9.206, 8.413], [10.487, 8.976, 5.18], [11.209, 12.254, 10.527], [13.765, 7.236, 14.451]]}}, "structure_relaxed_by_dft": {"cubic_cell_side_angstrom": 14.884, "positions_angstrom": {"Ge": [[3.373, 14.234, 8.535], [7.161, 0.207, 4.741], [6.387, 14.38, 2.51], [9.803, 0.056, 11.568], [5.954, 2.434, 5.239], [11.209, 9.879, 1.482], [1.688, 8.531, 0.488], [11.195, 11.087, 3.709], [1.659, 5.603, 10.498], [2.909, 11.09, 10.909], [0.082, 4.594, 3.778], [5.29, 11.631, 11.755], [1.193, 13.708, 5.805], [0.347, 1.25, 2.893], [9.174, 4.823, 6.338], [3.433, 3.231, 5.678], [11.539, 0.138, 8.422], [11.862, 2.544, 5.682], [0.481, 12.624, 3.135], [5.654, 5.301, 7.875], [11.665, 1.119, 14.405], [4.449, 8.227, 9.891], [10.598, 13.186, 4.978], [12.823, 9.162, 13.067], [7.088, 5.153, 0.418], [7.823, 6.475, 7.666], [14.408, 12.325, 8.772], [5.299, 0.384, 13.595], [1.674, 1.575, 14.346]], "Sb": [[14.316, 8.766, 10.551], [5.651, 3.249, 1.701], [14.076, 1.302, 11.432], [13.999, 8.08, 4.38], [11.417, 2.905, 1.558], [12.335, 7.509, 2.108], [4.687, 7.662, 2.951], [9.243, 6.281, 1.649], [10.92, 5.023, 14.467], [9.294, 12.301, 7.13], [3.842, 11.511, 8.418], [9.271, 3.356, 8.661], [7.163, 10.364, 4.504], [8.315, 10.026, 9.804], [5.327, 6.578, 13.782], [4.103, 11.639, 1.597], [12.605, 6.156, 8.295], [0.334, 5.838, 6.958], [3.871, 1.412, 10.284], [8.974, 8.883, 0.299]], "Te": [[9.009, 0.228, 7.939], [4.114, 10.193, 4.239], [12.245, 2.777, 8.488], [6.868, 8.932, 7.591], [7.33, 7.573, 3.83], [12.701, 14.198, 6.242], [9.616, 0.336, 3.782], [12.561, 11.233, 14.638], [3.754, 14.398, 2.206], [13.719, 10.889, 4.562], [3.704, 14.66, 5.943], [13.955, 14.78, 13.901], [2.769, 14.738, 12.421], [0.693, 3.395, 12.595], [4.756, 5.578, 10.332], [7.139, 12.617, 10.119], [14.182, 3.323, 1.387], [6.478, 0.888, 11.215], [1.343, 11.279, 0.772], [13.276, 14.142, 2.451], [7.48, 1.255, 0.775], [6.018, 12.674, 14.004], [6.414, 9.194, 11.782], [14.559, 2.376, 5.35], [8.526, 3.908, 13.455], [2.701, 8.712, 11.979], [13.632, 6.008, 11.004], [9.885, 14.137, 14.186], [11.495, 5.355, 5.314], [6.166, 2.716, 7.901], [2.9, 5.589, 14.712], [0.763, 14.735, 8.378], [7.528, 11.996, 2.111], [10.352, 8.178, 12.839], [5.24, 8.942, 0.457], [6.659, 12.922, 6.223], [1.584, 7.737, 8.605], [9.012, 5.914, 9.924], [1.423, 11.178, 7.033], [1.258, 3.753, 8.571], [4.104, 5.866, 5.904], [11.481, 2.382, 12.035], [2.522, 3.661, 3.155], [8.065, 3.742, 4.273], [4.15, 3.033, 14.144], [0.485, 11.944, 11.274], [1.455, 7.558, 2.991], [12.43, 9.015, 8.399], [10.044, 9.572, 5.465], [11.811, 13.416, 10.455], [14.074, 7.419, 14.786]]}}, "structure_as_vasp_had_left_it": {"cubic_cell_side_angstrom": 14.825, "positions_angstrom": {"Ge": [[3.403, 14.238, 8.468], [7.077, 0.29, 4.779], [6.383, 14.366, 2.54], [9.573, 14.262, 11.505], [5.879, 2.491, 5.231], [11.138, 9.869, 1.536], [1.753, 8.444, 0.477], [11.12, 11.123, 3.76], [1.635, 5.657, 10.387], [2.902, 11.085, 10.874], [0.016, 4.594, 3.686], [5.292, 11.517, 11.782], [1.158, 13.737, 5.765], [0.371, 1.29, 2.741], [9.171, 4.824, 6.233], [3.38, 3.283, 5.624], [11.757, 14.8, 8.809], [11.853, 2.525, 5.735], [0.53, 12.631, 3.114], [5.686, 5.264, 7.857], [11.446, 0.923, 14.224], [4.477, 8.224, 9.851], [10.52, 13.22, 5.074], [12.82, 9.184, 13.066], [6.989, 5.112, 0.314], [7.832, 6.466, 7.591], [14.352, 12.228, 8.664], [5.247, 0.341, 13.564], [1.52, 1.441, 14.165]], "Sb": [[14.265, 8.818, 10.576], [5.572, 3.229, 1.656], [13.783, 1.148, 11.196], [14.012, 8.14, 4.387], [11.309, 2.829, 1.349], [12.272, 7.501, 2.178], [4.813, 7.576, 3.067], [9.217, 6.194, 1.475], [10.802, 4.917, 14.167], [9.268, 12.338, 7.269], [3.88, 11.52, 8.392], [9.433, 3.413, 8.603], [7.171, 10.421, 4.639], [8.41, 9.887, 9.862], [5.171, 6.548, 13.696], [4.125, 11.593, 1.666], [12.578, 6.263, 8.178], [0.363, 5.893, 6.847], [3.886, 1.432, 10.251], [8.936, 8.864, 0.26]], "Te": [[9.188, 0.257, 8.268], [4.169, 10.086, 4.349], [12.325, 3.108, 8.424], [6.856, 8.917, 7.633], [7.527, 7.726, 3.777], [12.633, 14.157, 6.36], [9.573, 0.526, 3.986], [12.546, 11.226, 14.662], [3.755, 14.379, 2.18], [13.684, 10.949, 4.555], [3.671, 14.689, 5.877], [13.763, 14.581, 13.697], [2.777, 14.57, 12.306], [0.603, 3.166, 12.282], [4.753, 5.566, 10.303], [7.225, 12.491, 10.22], [14.081, 3.334, 1.234], [6.481, 0.84, 11.209], [1.404, 11.232, 0.772], [13.264, 14.134, 2.391], [7.447, 1.241, 0.746], [5.996, 12.564, 14.038], [6.426, 9.08, 11.793], [14.538, 2.347, 5.235], [8.35, 3.84, 13.247], [2.697, 8.702, 11.945], [13.536, 6.006, 10.868], [9.7, 13.841, 14.294], [11.453, 5.38, 5.164], [6.174, 2.685, 7.882], [2.701, 5.532, 14.505], [0.791, 14.694, 8.401], [7.585, 12.011, 2.216], [10.34, 8.288, 12.71], [5.104, 8.879, 0.502], [6.638, 13.031, 6.374], [1.592, 7.778, 8.547], [9.125, 6.012, 9.818], [1.483, 11.181, 6.945], [1.296, 3.796, 8.448], [4.12, 5.925, 5.917], [11.097, 2.014, 11.804], [2.506, 3.756, 3.092], [7.922, 3.842, 4.183], [4.019, 2.946, 14.064], [0.426, 11.89, 11.217], [1.534, 7.565, 3.014], [12.416, 9.226, 8.441], [10.118, 9.578, 5.575], [11.562, 12.653, 10.513], [13.98, 7.37, 14.762]]}}, "notes_on_the_results": {"why_null": "Values of youngs_modulus_gpa, bulk_modulus_gpa and shear_modulus_gpa that aren't known to be sound are left out."}, "run_times": ["melt and quench on a learned NEP in LAMMPS, and an anneal on PET-MAD-S 1.6, 6 runs (100 atoms): 747 to 1,086 s each on 4 vCPUs (Intel Xeon).", "r²SCAN+rVV10 relaxation in our DFT code, 5 runs (100 atoms): 93 to 225 s each on 8 vCPUs (AMD EPYC).", "r²SCAN optical spectrum and HSE06 levels in our DFT code, 5 runs (100 atoms): 112 to 137 s each on 16 vCPUs (AMD EPYC)."]}